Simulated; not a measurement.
{"formula": "Tl2Ti(IO3)6", "space_group": "R-3", "property": "relaxed structure and formation energy", "method": {"name": "r²SCAN", "program": "our DFT code", "known_error": "On oxides and halides in our tests, it missed measured formation enthalpies by 0.07 eV per atom and volumes by 1% on average. Its competing phases and elements may have used any of our builds. Put on one zero, their energies agreed within 0.13 meV per atom in nine of ten, but about one magnetic run in fifty ended in another state."}, "notes": ["A learned potential took the relaxation's first steps, and DFT finished it. No distortion of lower symmetry was looked for, except any that an order of spins or orbitals brings, so the crystal may be unstable against one.", "The values with spin–orbit coupling rest on a further run, with no atom moved. All the others leave it out. In our tests on six compounds, our DFT code and VASP differed by 0.01 eV per atom on average in the coupling's effect on the formation energy.", "The hull is built from a list of measured and predicted phases of these elements, in the same method. Most of those were relaxed by a learned potential and then loosely by DFT, which in a few left the potential's cell as it was.", "In our tests the cohesive energies of 22 transition metals missed by 0.4 eV per atom on average, and a compound carries its elements' errors in proportion.", "Without spin–orbit coupling, which lowers free atoms of Tl, Pb, Bi and Po, the cohesive energy is too high.", "A label such as O1 counts that element's sites, in the structure's order.", "Our list of phases has no other structure of this formula, so none was compared.", "The gap in r²SCAN is typically 20 to 30% too narrow, by our tests."], "structure": {"cell": {"a": 11.468, "c": 11.441}, "sites": [["Tl", "6c", 0, 0, 0.3317], ["Ti", "3a", 0, 0, 0], ["I", "18f", 0.019, 0.4035, 0.7765], ["O", "18f", 0.0449, 0.5728, 0.361], ["O", "18f", 0.0571, 0.1542, 0.104], ["O", "18f", 0.0626, 0.5402, 0.1221]], "relaxed_in": "r²SCAN", "before_relaxation": {"source": "a measured one from the Crystallography Open Database", "space_group": "R-3", "cell": {"a": 11.417, "c": 11.395}, "sites": [["Tl", "6c", 0, 0, 0.3361], ["Ti", "3a", 0, 0, 0], ["I", "18f", 0.0189, 0.4044, 0.7753], ["O", "18f", 0.0457, 0.5703, 0.3621], ["O", "18f", 0.0568, 0.153, 0.1033], ["O", "18f", 0.062, 0.542, 0.1202]]}}, "values": {"formation_energy_eV_per_atom": -0.733, "energy_above_hull_meV_per_atom": 0, "cohesive_energy_eV_per_atom": 3.23, "band_gap_eV": 2.9, "gap_is_direct": true, "least_direct_gap_eV": 2.9, "density_g_per_cm3": 5.76, "volume_Å3_per_atom": 16.09, "magnetic_order": "none", "formation_energy_with_spin_orbit_eV_per_atom": -0.704, "band_gap_with_spin_orbit_eV": 2.87, "least_direct_gap_with_spin_orbit_eV": 2.87, "dimensions_of_bonding": 3, "is_polar": false, "nearest_neighbours_Å": {"I–O": 1.8, "Ti–O": 1.95, "Tl–O": 2.94}, "neighbours": {"Tl": "9 O (3 at 2.94, 3 at 3.03 and 3 at 3.04 Å) [3 more O at 3.63 Å]", "Ti": "6 O at 1.95 Å [TiO₆ octahedron, angles 87 to 93°]", "I": "3 O (1 at 1.80, 1 at 1.81 and 1 at 1.87 Å) [IO₃ trigonal pyramid]", "O1": "1 I at 1.81 Å and 1 Tl at 2.94 Å (I–O–Tl 109°)", "O2": "1 I at 1.87 Å, 1 Ti at 1.95 Å (I–O–Ti 139°) and 1 Tl at 3.03 Å", "O3": "1 I at 1.80 Å and 1 Tl at 3.04 Å (I–O–Tl 136°)"}, "shortest_distances_of_other_pairs_Å": {"Tl–Ti": 3.79, "Tl–Tl": 3.85}, "lowest_mixture_of_other_formulas": [{"formula": "Tl2(IO3)3", "space_group": "P-1", "share_of_atoms": 0.518, "formation_energy_eV_per_atom": -0.489, "structure_is_from": "the Materials Project"}, {"formula": "Ti(IO3)4", "space_group": "P-1", "share_of_atoms": 0.441, "formation_energy_eV_per_atom": -0.783, "structure_is_from": "OQMD"}, {"formula": "TiO2", "space_group": "I4_1/amd", "share_of_atoms": 0.033, "formation_energy_eV_per_atom": -3.326, "structure_is_from": "the Materials Project"}, {"formula": "I2", "share_of_atoms": 0.007}], "energy_above_that_mixture_meV_per_atom": -23}, "measured": ["Measured at an unlisted temperature: a = 11.417 Å and c = 11.395 Å (Chang et al., Journal of the American Chemical Society, 2009; COD 4104389). The relaxed volume is 1.3% larger. In the measured cell, the relaxed fractional coordinates put every atom within 0.05 Å of its measured place.", "Measured: volume 15.88 Å³/atom (296 K, diffraction)."], "notes_on_the_results": {"notes": ["Through its 9 O, Tl shares a face with 1 Ti, and corners with 9 I. Through its 6 O, Ti shares faces with 2 Tl, and corners with 6 I. Through its 3 O, I shares corners with 3 Tl and 1 Ti.", "The formation energy is relative to hcp Tl, ω-Ti (lower in r²SCAN than its usual form), solid I₂ and O₂ molecules.", "The TiO₂ in the mixture lies 14 meV per atom below its usual form, which is in space group P4_2/mnm (COD 9001681).", "The relaxed crystal is itself among the listed phases, and the Materials Project or the COD lists a sample in its space group.", "No moments survive from a start with parallel spins.", "The band gap is direct, at the zone-boundary point k = (0.5, 0.5, 0). Here k is in the reciprocal axes of the conventional cell."]}, "run_times": {"relaxation_and_ground_state": ["The learned potential PET-MAD, first guess at the structure, which DFT may not use (27 atoms): 19 s on 4 vCPUs (Intel Xeon).", "Our DFT code, r²SCAN single point, 2 runs (27 atoms, 3×3×3 k-mesh): 10 s and 22 s (spin-polarised) on 4 vCPUs (AMD EPYC).", "Our DFT code, r²SCAN relaxation, 2 runs (27 atoms): 14 s (3×3×3 k-mesh, 8 steps) and 16 s (100 k-points, 2 steps) on 16 vCPUs (AMD EPYC).", "Our DFT code, r²SCAN single point with band energies, 2 runs (27 atoms, 3×3×3 k-mesh): 8 s (bands at 14 k-points) and 9 s (bands at 28 k-points) on 16 vCPUs (AMD EPYC).", "Our DFT code, r²SCAN single point with band energies (27 atoms, 3×3×3 k-mesh, bands at 7 k-points): 13 s on 4 vCPUs (AMD EPYC).", "Our DFT code, r²SCAN+SOC single point with band energies (27 atoms, 3×3×3 k-mesh, bands at 8 k-points): 19 s on 16 vCPUs (AMD EPYC).", "Together these used 22 vCPU-minutes."]}}